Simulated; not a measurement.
{"what": "Modifying a surface, as before an etch: added O, on bare ZrN(100)", "coverage": "6 O atoms in the cell, which is 7.2 per nm², or 3/4 for each (1×1) cell of the unreconstructed face", "series": "The coverage changes, through 1, 2, 4, 6, 8, 12, 16 and 24 in the cell.", "method": "Plane-wave PAW DFT in our DFT code, with a smooth cutoff centred on 570 eV, a shifted 4×4 mesh, a dipole correction, and Gaussian smearing of 0.2 eV, extrapolated to zero. Slabs and gases were relaxed in r²SCAN+rVV10. RPBE and rev-vdW-DF2 are single points on the r²SCAN+rVV10 structures and lattice, and of those only rev-vdW-DF2 has dispersion. The cell keeps the untreated lattice, so a modified layer can be strained. Energies have no zero-point, thermal or spin–orbit terms, and none is a barrier. Each slab's energy had a search for lower electronic states, spin-polarised ones included. Each gas is the lowest of a few shapes, in each functional's own lowest spin, which needn't be the measured ground state.", "starting_surface": "Zr₃₂N₃₂, over 83.8 Å². The slab was cut from the bulk crystal, with 4 atomic layers. The lowest 2 are held at the bulk's places.", "search": "Basin hopping with short anneals, on the learned potentials PET-MAD-XS and PET-MAD-S (1.6), which have no spin, tried 6,014 structures, with the added atoms on the surface, in its bonds and beneath it. From the lowest, 200 more were tried on another learned potential. The lowest structures on like materials and with other added elements were also tried here, first on a learned potential. The surface's own atoms could move, but none was added or lost. A structure didn't count if a molecule had come off, if two like added atoms had bonded, if one lay among the held atoms, or if it stood over 6 Å above the starting top. DFT calculated 18 of them and relaxed 2, with PET-MAD-S choosing the optimiser's steps. DFT ranked them without spin, apart from the few that had a search for lower states, and then tried 16 of the others again with spin. The lowest in this cell needn't be the real surface's form, nor one that it can reach.", "known_errors": "This surface's values haven't been checked against measurements. On elemental metals, r²SCAN+rVV10 overbound 14 measured adatoms by a mean 12% of their bonds (0.41 eV), and RPBE erred by 5%. Against nine measured enthalpies of reactions among main-group gases, the bare electronic energies were off by a mean 2% (0.16 eV) in r²SCAN+rVV10, 8% in RPBE, 5% in rev-vdW-DF2 and 2% in HSE06. Against four of tungsten's fluorides, which also lack spin–orbit coupling, r²SCAN+rVV10 overbound by a mean 7% (0.9 eV). Removal energies haven't been checked against measurements, and aren't etch rates. They can jump by several eV between coverages, with how well the hole heals. Of about 1,600 whose remaining atoms another calculation also reached, a fifth were over 10% lower with the rest in its lowest known form. RPBE's removal energies can be far below the others'. In one test each on Si, TiN and HfO₂, relaxing the slabs in RPBE at its own volume raised them by 1, 5 and 19% (up to 0.65 eV), which closed under a fifth of that difference. A second search, twice as hard and from another seed, ended over 0.05 eV a cell above or below the first in 3 of 78 plain overlayers, and in 33 of 76 rebuilt layers. Those 33 differed by a median 3% of the mean reaction energy (0.04 eV), and four by over 10%. On the same structures and one k-point, VASP differed from our DFT code by a mean 0.7% in both 173 reaction energies (0.01 eV) and 100 removal energies (0.03 eV). Lower structures can still have been missed. A rebuilt layer's shift of levels depends on the structure that its search ended in, which all the methods share. In 76 such layers a second search moved it by a mean 22% (0.24 eV) in r²SCAN+rVV10, and by up to 2 eV, with a change of sign. It moved 78 plain overlayers' shifts by a mean 4%, and seven of those by 0.05 to 0.5 eV.", "doubts": ["Some of these results are doubtful; see the notes after them."], "lowest_structure_in_r²SCAN+rVV10": "Back bonds broken in the cell: 12. Added atoms that lie beneath a neighbour: 0. Atoms other than H, N, O, S and halogens that lie over 1.2 Å from the starting places that they best match: 4 Zr (up to 2.1 Å).", "reaction_energies_eV (negative is downhill)": [{"reaction": "1/2 O₂(g) → O(surface)", "mean_from_the_starting_surface": {"r²SCAN+rVV10": -4.37, "RPBE": -3.72, "rev-vdW-DF2": -3.99}, "methods_on_its_sign": "they agree", "mean_from_4_to_6_in_the_cell": {"r²SCAN+rVV10": -4.48, "RPBE": -3.67, "rev-vdW-DF2": -4.13}}, {"reaction": "O(g) → O(surface)", "mean_from_the_starting_surface": {"r²SCAN+rVV10": -7.2, "RPBE": -6.61, "rev-vdW-DF2": -7.07}, "methods_on_its_sign": "they agree"}, {"reaction": "H₂O(g) → O(surface) + H₂(g)", "mean_from_the_starting_surface": {"r²SCAN+rVV10": -1.88, "RPBE": -1.35, "rev-vdW-DF2": -1.56}, "methods_on_its_sign": "they agree"}], "taking_off_an_atom": {"about": "The energy to take one atom of the surface into the gas, alone or with ligands from within 5 Å. PET-MAD-S ranked up to 12 unlike atoms that have enough within that reach, mostly with only their own and the nearest others, and DFT relaxed what the easiest of those left behind. That had no further search, so each value is an upper bound on its reaction's energy in this cell. A lone atom was taken from a modified site. Bonds and moves are net changes, since a like atom can drop into the hole. Only these products were tried.", "from_this_surface": [{"leaves_as": "Zr(g)", "its_unpaired_electrons_in_r²SCAN+rVV10": 4, "energy_eV": {"r²SCAN+rVV10": 10.66, "RPBE": 9.28, "rev-vdW-DF2": 11.19}, "methods_on_the_sign": "they agree", "bonds_cut": {"Zr–N": 5, "Zr–O": 1}, "net_bonds_gained_by_the_rest": {"Zr–N": -1}, "atoms_tried": 4, "largest_move_of_the_rest_Å": 0.64, "with_the_rest_in_its_lowest_known_form": {"about": "Another calculation reached a lower structure of the remaining atoms, by taking ZrO₂ off the surface with added O (8 in the cell). Getting there from this one may take several hops, which weren't calculated.", "energy_eV": {"r²SCAN+rVV10": 10.37, "RPBE": 8.94, "rev-vdW-DF2": 10.95}}}, {"leaves_as": "ZrO₂(g)", "its_unpaired_electrons_in_r²SCAN+rVV10": 0, "energy_eV": {"r²SCAN+rVV10": 9.36, "RPBE": 6.69, "rev-vdW-DF2": 8.66}, "methods_on_the_sign": "they agree", "bonds_cut": {"Zr–N": 5, "Zr–O": 7}, "net_bonds_gained_by_the_rest": {"Zr–O": -1}, "its_ligands": "It had 1 of its 2 ligands, but by the net change it left 1 of those behind, and took 2 from other atoms.", "atoms_tried": 4, "largest_move_of_the_rest_Å": 1.41}, {"leaves_as": "NO(g)", "its_unpaired_electrons_in_r²SCAN+rVV10": 1, "energy_eV": {"r²SCAN+rVV10": 8.8, "RPBE": 7.04, "rev-vdW-DF2": 8.04}, "methods_on_the_sign": "they agree", "bonds_cut": {"Zr–N": 4, "Zr–O": 3}, "net_bonds_gained_by_the_rest": {"Zr–O": -1}, "its_ligands": "It had none of its 1 ligand, and took 1 from other atoms.", "atoms_tried": 3, "largest_move_of_the_rest_Å": 1.37}], "from_the_starting_surface": [{"leaves_as": "Zr(g)", "its_unpaired_electrons_in_r²SCAN+rVV10": 4, "energy_eV": {"r²SCAN+rVV10": 8.88, "RPBE": 8.31, "rev-vdW-DF2": 9.48}, "methods_on_the_sign": "they agree", "bonds_cut": {"Zr–N": 5}, "atoms_tried": 1, "largest_move_of_the_rest_Å": 0.18}]}, "the_modified_layer": {"about": "All in r²SCAN+rVV10, as means over each group. For the surface's own atoms, two numbers are the values before and after the modification. Bonds are judged by distance. A back bond joins two of the starting surface's atoms, other than H and terminal groups, and counts as broken once it's 25% longer or another atom has gone into it. ICOHP (more negative for a stronger covalent bond, and not a bond energy) and the bond order ICOBI come from our DFT code's own, still provisional projection, and compare only between bonds of the same elements. Bader's charges are left out where their basins are in doubt. Löwdin's depend on the projection, and show only trends.", "added_atoms": [{"atoms": "4 O, bonded to 3 Zr", "height_over_those_Å": 0.89, "Bader_charge_e": -1.32, "Löwdin_charge_e": -0.74, "O–Zr": {"length_Å": 2.156, "range_Å": [2.13, 2.19], "ICOHP_eV": -4.19, "ICOBI": 0.58}}, {"atoms": "2 O, bonded to 2 Zr", "height_over_those_Å": 1.02, "Bader_charge_e": -1.25, "Löwdin_charge_e": -0.65, "O–Zr": {"length_Å": 1.959, "ICOHP_eV": -6.75, "ICOBI": 0.97}}], "lowest_and_highest_added_atom_over_the_starting_top_Å": [1.68, 1.99], "mean_distance_to_the_nearest_like_added_atom_Å": {"O": 2.87}, "the_surface's_atoms": [{"atoms": "4 Zr, bonded to 1 O of the added atoms", "rise_Å": 0.29, "Bader_charge_e": [1.99, 2.39], "change_of_Löwdin_charge_e": 0.37, "back_bonds_an_atom": {"before": 5.0, "kept": 5.0}, "kept_back_bonds": {"to": "N", "length_Å": [2.268, 2.259], "ICOHP_eV": [-3.68, -3.77], "ICOBI": [0.581, 0.577]}}, {"atoms": "1 Zr, bonded to 2 O of the added atoms", "rise_Å": 1.04, "Bader_charge_e": [1.99, 2.44], "change_of_Löwdin_charge_e": 0.46, "back_bonds_an_atom": {"before": 5.0, "kept": 2.0, "broken": 3.0}, "kept_back_bonds": {"to": "N", "length_Å": [2.294, 2.146], "ICOHP_eV": [-3.58, -5.05], "ICOBI": [0.554, 0.805]}}, {"atoms": "2 Zr, bonded to 3 O of the added atoms", "rise_Å": 1.2, "Bader_charge_e": [1.99, 2.49], "change_of_Löwdin_charge_e": 0.5, "back_bonds_an_atom": {"before": 5.0, "kept": 2.0, "broken": 3.0}, "kept_back_bonds": {"to": "N", "length_Å": [2.293, 2.173], "ICOHP_eV": [-3.58, -4.56], "ICOBI": [0.555, 0.702]}}, {"atoms": "1 Zr, bonded to 4 O of the added atoms", "rise_Å": 1.32, "Bader_charge_e": [2.0, 2.53], "change_of_Löwdin_charge_e": 0.53, "back_bonds_an_atom": {"before": 5.0, "kept": 2.0, "broken": 3.0}, "kept_back_bonds": {"to": "N", "length_Å": [2.292, 2.184], "ICOHP_eV": [-3.59, -4.13], "ICOBI": [0.556, 0.622]}}], "broken_back_bonds_in_the_cell": 12}, "levels_eV": {"work_function_before_and_after": {"r²SCAN+rVV10": [2.29, 4.0], "RPBE": [2.13, 3.84], "rev-vdW-DF2": [2.72, 4.3]}, "its_change": {"r²SCAN+rVV10": 1.72, "RPBE": 1.71, "rev-vdW-DF2": 1.58}}, "other_structures": {"others_that_r²SCAN+rVV10_relaxed_to_within_0.01_to_0.2_eV_a_cell": 0, "some_with_other_sites_or_bonds (which needn't be the next lowest)": [{"r²SCAN+rVV10_energy_above_this_one_eV_a_cell": 0.23, "added_atoms": "6 O bonded to 2 Zr. Broken bonds of the surface's own: 13."}]}, "structure": {"about": "Relaxed in r²SCAN+rVV10, in Cartesian Å, and without its 32 deepest atoms.", "cell": [[9.154, 0.0, 0.0], [0.0, 9.154, 0.0], [0.0, 0.0, 26.0]], "added": ["O 0.01 4.58 10.91", "O 6.86 2.28 10.91", "O 1.36 7.83 10.60", "O 5.51 8.19 10.60", "O 3.25 5.94 10.60", "O 3.62 0.93 10.60"], "others": ["Zr 3.43 8.01 10.10", "Zr 1.22 5.80 9.97", "Zr 5.65 1.07 9.97", "Zr 8.01 3.43 9.81", "Zr 6.63 7.10 9.06", "Zr 0.24 8.92 9.06", "Zr 4.34 4.81 9.06", "Zr 2.52 2.05 9.06", "N 0.23 2.06 8.90", "N 6.63 4.81 8.90", "N 8.92 6.86 8.75", "N 2.28 4.34 8.75", "N 4.59 2.53 8.75", "N 7.10 0.01 8.75", "N 4.56 6.88 8.61", "N 2.30 9.14 8.61", "Zr 6.87 4.58 6.75", "Zr 9.15 2.29 6.74", "N 2.33 2.25 6.67", "N 4.54 4.62 6.67", "N 0.04 9.12 6.67", "N 6.83 6.90 6.67", "Zr 9.14 6.81 6.65", "Zr 6.88 0.06 6.65", "Zr 4.64 2.30 6.65", "Zr 2.23 4.56 6.65", "N 9.12 4.54 6.57", "N 6.90 2.32 6.57", "Zr 4.55 6.90 6.55", "Zr 2.32 9.12 6.55", "N 2.25 6.83 6.49", "N 4.62 0.04 6.49"]}, "notes_on_the_results": {"doubts": ["In r²SCAN+rVV10 the work function of the slab's held back has moved by -0.20 eV (7%), so the slab is thin for this layer."]}, "run_times": ["r²SCAN+rVV10 relaxation of the starting surface in our DFT code, with other functionals' single points (64 atoms): 1,320 s on 16 vCPUs (AMD EPYC).", "r²SCAN+rVV10 relaxations of a gas in our DFT code, with other functionals' single points, 7 runs (1 to 3 atoms): 29 to 800 s each on 8 vCPUs (AMD EPYC, AMD EPYC 9755, Intel Xeon).", "relaxations with the treatment undone, on the learned potential PET-MAD-S (1.6): 32 s on 32 vCPUs (AMD EPYC 9755).", "r²SCAN+rVV10 relaxations of the surfaces that products leave behind, in our DFT code, with other functionals' single points, 2 runs (63 to 68 atoms): 654 to 1,497 s each on 32 vCPUs (AMD EPYC, Intel Xeon).", "basin hopping on the learned potentials PET-MAD-XS and PET-MAD-S (1.6), 2 runs (70 atoms): 735 to 884 s each on 16 vCPUs (AMD EPYC, Intel Xeon).", "random changes to structures, with no calculation: 6 s on 4 vCPUs (Intel Xeon).", "relaxations with a learned potential, and not DFT, 3 runs (70 atoms): 1 to 22 s each on one shared H100.", "r²SCAN+rVV10 relaxations of a coverage's candidates in our DFT code, with other functionals' single points, 2 runs (70 atoms): 1,352 to 2,493 s each on 32 vCPUs (AMD EPYC)."]}